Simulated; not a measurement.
{"formula": "Li2CaHfCl8", "space_group": "P-1", "property": "spin–orbit splittings at the band edges", "method": {"name": "r²SCAN with spin–orbit coupling", "program": "dft", "known_error": "In our tests on 11 semiconductors with no atom heavier than tellurium, r²SCAN's split-off energies were typically 5% under the measured ones (in Carrier and Wei, arXiv:cond-mat/0403409), while its gaps are usually too narrow, and its spin splittings have had only one test against measurement (Sakano et al., arXiv:1205.3005)."}, "notes": ["The bands, and so the gap, were made self-consistent with spin–orbit coupling, with no atom moved.", "The crystal has an inversion, which with time reversal keeps every level twofold, so no band's spins are split.", "Coordinates of k are in the reciprocal axes of the conventional cell.", "The remaining notes are on the crystal's structure and ground state.", "The gap of a halide in r²SCAN+rVV10 is typically 25 to 35% too narrow, by our tests."], "structure": {"cell": {"a": 6.336, "b": 6.378, "c": 7.882, "alpha": 72.37, "beta": 88.96, "gamma": 78.58}, "sites": [["Li", "2i", 0.4595, 0.3512, 0.1857], ["Ca", "1a", 0, 0, 0], ["Hf", "1b", 0, 0, 0.5], ["Cl", "2i", 0.1226, 0.2231, 0.6676], ["Cl", "2i", 0.1007, 0.2524, 0.2129], ["Cl", "2i", 0.356, 0.7625, 0.5347], ["Cl", "2i", 0.3924, 0.7402, 0.0609]], "relaxed_in": "r²SCAN+rVV10", "starting_structure": "a calculated one from the Alexandria database"}, "values": {"r²SCAN_gap_without_the_coupling_eV": 4.02, "r²SCAN_gap_with_the_coupling_eV": 3.99, "valence_top_at": "Γ", "conduction_bottom_at": "zone-boundary point k = (0, 0.5, 0)", "valence_spin_splitting_meV": 0, "valence_spin_splitting_coefficient_α_eV_Å": 0, "conduction_spin_splitting_meV": 0, "conduction_spin_splitting_coefficient_α_eV_Å": 0}, "ground_state": {"method": "r²SCAN+rVV10", "program": "dft", "energy_above_hull_meV_per_atom": 50, "magnetic_order": "none"}, "notes_on_the_results": {"notes": ["Without the coupling, neither edge is a threefold level that lies clear of the other bands, so no split-off energy is given."]}, "run_times": {"this_property": ["r²SCAN single point (12 atoms, 36 k-points): 12 s on 4 vCPUs (Intel Xeon).", "r²SCAN single point (12 atoms, 144 k-points): 15 s on 16 vCPUs (Intel Xeon).", "r²SCAN single point with band energies (12 atoms, 36 k-points, bands at 100 k-points): 7 s on 16 vCPUs (AMD EPYC).", "r²SCAN single point with band energies, 2 runs (12 atoms, 36 k-points, bands at 15 k-points): 16 to 20 s each on 4 vCPUs (Intel Xeon).", "r²SCAN+SOC single point with band energies (12 atoms, 36 k-points, with a search for the band edges over many further k-points): 27 s on 16 vCPUs (Intel Xeon).", "Together these used 16 vCPU-minutes."]}}